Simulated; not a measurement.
{"formula": "SrCu3Ga", "space_group": "Imma", "property": "orbital make-up of the electronic states", "method": {"name": "r²SCAN, with Löwdin's projections of the states", "program": "our DFT code", "known_error": "In our tests on 61 crystals, our DFT code and VASP agreed within 0.05 eV on a centre and 1 point on a share nine times in ten, but another choice of orbitals often changes a share by 10 to 60% of itself, and typically moves a centre by 0.1 eV, or by 0.3 for an early metal's d and 0.7 for a metal's p."}, "notes": ["Our DFT code projects the states on free atoms' orbitals, made orthogonal by Löwdin's method, and our own script averages over energy, so counts and shares are approximate.", "A shell's centre is the mean energy of the middle 80% of its filled states, over all its element's atoms, and its marks are the means around their 10% and 90% points. Its count includes its share of the bonds, so a formally empty shell has one too.", "Energies are from the Fermi level, and states are counted down to −12 eV, or −17 for Ga 4s and Ga 4p. A shell may have gaps between its marks, so its centre is a mean and needn't be a level. Weight in a distant band can pull a mark far out, and the centre too.", "Densities of states are of both spins, and are converged to about 5%, except beside narrow peaks and in dips. Those at the Fermi level are averaged over about 0.1 eV, so beside a steep edge they take in its tail.", "The rest of the states lies in shells that aren't named, such as most elements' outer s, or in no orbital, as between the atoms. Most metals' empty p shells aren't projected on, so their neighbours' counts and shares take in part of that weight.", "The empty d shell of Sr is projected on for the shares, and not for the counts.", "The d shell of Sr is wide enough to take in part of the neighbours' states, so its weight at the Fermi level can be too high."], "structure": {"cell": {"a": 5.2, "b": 8.992, "c": 8.097}, "sites": [["Sr", "4e", 0, 0.25, 0.4409], ["Cu", "4e", 0, 0.25, 0.8438], ["Cu", "8g", 0.25, 0.5367, 0.25], ["Ga", "4a", 0, 0, 0]], "relaxed_in": "r²SCAN", "starting_structure": "a calculated one from the Alexandria database"}, "values": {"filled_shells": {"Cu 3d": {"electrons_per_atom": 9.8, "centre_eV": -3.13, "lower_mark_eV": -4.1, "upper_mark_eV": -2.3}, "Ga 4s": {"electrons_per_atom": 1.5, "centre_eV": -6.64, "lower_mark_eV": -8.4, "upper_mark_eV": -1.8}, "Ga 4p": {"electrons_per_atom": 3.1, "centre_eV": -2.48, "lower_mark_eV": -5.3, "upper_mark_eV": -0.3}}, "states_at_the_fermi_level_per_eV_per_atom": 0.42, "mean_states_per_eV_per_atom_in_ranges_from_the_fermi_level": {"−1.5 to 0 eV": 0.39, "−0.3 to 0 eV": 0.47, "0 to 0.3 eV": 0.34, "0 to 1.5 eV": 0.41}, "shares_at_the_fermi_level_percent": {"Ga 4p": 40, "Sr 4d": 23, "Cu 3d": 16, "Ga 4s": 2, "the rest": 19}, "states_at_the_fermi_level_per_eV_per_atom_of_its_element": {"Sr 4d": 0.49, "Cu 3d": 0.11, "Ga 4s": 0.036, "Ga 4p": 0.84}}, "ground_state": {"method": "r²SCAN", "program": "our DFT code", "energy_above_hull_meV_per_atom": 68, "magnetic_order": "none"}, "notes_on_the_results": {"notes": ["Within 1.5 eV of the Fermi level the density of states, per eV and atom and averaged over about 0.1 eV, is highest (0.50) at −0.30 eV. Within 1.5 eV of the Fermi level it is lowest (0.28) at −1.25 eV."]}, "run_times": {"this_property": ["Our DFT code, r²SCAN single point with density of states, 2 runs (10 atoms, 8×8×8 k-mesh, 15×15×15 k-mesh for the density of states): 81 s to 2.0 min each on 16 vCPUs (Intel Xeon).", "Of these, the runs added for the analysis of the shells (methods run: r²SCAN) used 32 vCPU-minutes.", "Of these, the runs added for the analysis of the Fermi level (methods run: r²SCAN) used 22 vCPU-minutes.", "A calculation may also rest on runs that weren't added for it."]}}